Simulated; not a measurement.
{"formula": "Sc6As2TeSe3", "space_group": "C2/m", "property": "plasma frequency and Fermi velocity", "method": {"name": "r²SCAN", "program": "The DFT code and BoltzTraP2 26.3.1", "known_error": "In our tests on 28 metals, its plasma frequencies missed the measured ones by 13% in the median and were mostly too high, most of all in the magnets Fe and FeSn, at 1.7 and 2.6 times the measured."}, "notes": ["BoltzTraP2 interpolated the bands from 14418 irreducible k-points. The sums over the Fermi surface are at 300 K, without spin–orbit coupling. The plasma frequency is Drude's, unscreened. All electrons are taken to have one mean free path λ, which isn't calculated. Correlations that make electrons heavier are left out."], "structure": {"cell": {"a": 17.082, "b": 3.916, "c": 7.863, "beta": 103.08}, "sites": [["Sc", "4i", 0.1716, 0, 0.5759], ["Sc", "4i", 0.1758, 0, 0.1075], ["Sc", "4i", 0.4928, 0, 0.7232], ["As", "4i", 0.3326, 0, 0.664], ["Te", "2a", 0, 0, 0], ["Se", "2c", 0, 0, 0.5], ["Se", "4i", 0.3374, 0, 0.1645]], "relaxed_in": "r²SCAN", "starting_structure": "a calculated one from the Alexandria database"}, "values": {"plasma_frequency_eV": 2.95, "rms_fermi_velocity_1e5_m_per_s": 4.08, "resistivity_times_mean_free_path_1e-16_ohm_m2": 24.7, "lowest_plasma_frequency_eV": 2.18, "highest_plasma_frequency_eV": 3.66, "resistivity_times_mean_free_path_along_best_axis_1e-16_ohm_m2": 16.9, "resistivity_times_mean_free_path_along_worst_axis_1e-16_ohm_m2": 42.1}, "ground_state": {"method": "r²SCAN", "program": "dft", "energy_above_hull_meV_per_atom": 37, "magnetic_order": "none"}, "notes_on_the_results": {"notes": ["The plasma frequency is 3.66 eV along b, 2.82 at 10° from a and 2.18 at 10° from the normal to the ab plane, with a root mean square of 2.95. On their own k-mesh, these sums have 0.43 states per eV and atom at the Fermi level.", "The resistivity times λ is 16.9 × 10⁻¹⁶ Ω m² along b, 25.8 at 9° from a and 42.1 at 9° from the normal to the ab plane, with a harmonic mean of 24.7."]}, "run_times": {"this_property": ["r²SCAN single point with band energies, 21 runs (12 atoms, 200 k-points): from 12 s (bands at 82 k-points) to 78 s (bands at 1,803 k-points) on 16 vCPUs, summing to 16 min.", "BoltzTraP2, band interpolation and Boltzmann transport, 4 runs (12 atoms, 7 bands): from 3 s (82 irreducible k-points) to 16 s (1,968 irreducible k-points) on 4 vCPUs (Intel Xeon), summing to 26 s.", "BoltzTraP2, band interpolation and Boltzmann transport, 2 runs (12 atoms, 7 bands): 51 s (4,730 irreducible k-points) and 12 min (14,418 irreducible k-points) on 32 vCPUs.", "Together these used 11 vCPU-hours."]}}